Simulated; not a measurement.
{"property": "hyperfine couplings of a paramagnetic defect, as ESR and ENDOR would see them", "host": "rutile SnO₂", "formula": "SnO2", "defect": "Al on a site of Sn next to a vacancy of O", "symbol": "Al_Sn–v_O", "charge": 2, "spin_S": "1/2", "method": "Every coupling is calculated by DFT, and not measured, in the plane-wave PAW program VASP 6.6.1 (a patched build), with the tensors as in Szász, Hornos, Marsman and Gali (Phys. Rev. B 88, 075202). Each is under its method's name: the screened hybrid HSE06; DD-PBE0, an unscreened hybrid with a share of 1/ε∞ = 0.243 of exact exchange (with ε∞ from r²SCAN in our DFT code); the meta-GGA r²SCAN; or the GGA PBEsol. With less exact exchange a trapped carrier tends to spread further. The cell has 120 sites, on r²SCAN's lattice from our DFT code, with the Γ point alone, a cutoff of 400 eV and the PAW files Al_GW, O and Sn_d_GW. The starting structure and the spin came from an earlier search over sites, shapes and spins, in r²SCAN and HSE06 in our DFT code. HSE06 relaxed it at that spin, aiming at forces under 0.05 eV/Å. Each method was then made self-consistent at that one structure and spin, from HSE06's orbitals. The contact term includes VASP's perturbative term for the core's polarisation at O, which VASP finds with a GGA's potential in every method. It leaves out the frozen core's polarisation at Al and Sn. The calculation is scalar-relativistic, with no spin–orbit coupling, and so has no g shift and no orbital term. It has no vibrations either. Nuclear spins, moments and abundances are from EasySpin's table, after Stone (IAEA INDC(NDS)-0658 and 0650).", "lab_check": "For nuclei other than transition-metal guests' own, the method passed its check against 73 measured couplings of 45 centres: HSE06's median error in a coupling's size was 7%, with 65 within 30%. DD-PBE0's was 7%, r²SCAN's 10% and PBEsol's 19%. HSE06's median error in 16 measured quadrupole couplings' sizes was 8%, and 58 of 71 centres had the point group of their source's model. Signs weren't checked, and many of the measured values were read from abstracts or from others' tables. Another 8 measured centres have no finished calculation.", "known_error": "In tests in HSE06 on a few centres, the largest coupling of the atom with the most spin changed by up to 7% in a cell twice as large (5 centres, in SiC, AlN, Si₃N₄ and HfO₂), by up to 3% with a higher cutoff and finer grids (9 centres), and by under 1% when relaxed further (10). In the first two of those tests, weaker couplings changed by up to 11% and 6%. All of those were at the Γ point. For five more centres in smaller cells of InGaZnO₄, In₂O₃ and ZnO, three of them at a mean-value point, the higher cutoff and finer grids changed none by over 4%. In narrower gaps the spin reaches further, and the errors are larger: for Se⁺ in Si, in PBEsol, 512 sites on a mesh changed the nearest Si's coupling by about 20%, and a weaker one by over a factor of two. Each PAW file was tested on a few small radicals or free ions, against all-electron X2C in PySCF in the same functional, with the coupling's operator by our own code. Each isotope below has VASP's error in a for the worst test with s-like spin, and for the worst with pure p or d spin, whose a comes from polarisation alone, where there was such a test. Those errors are percentages of the all-electron HSE06 value, and a positive one lies on the side away from zero. With p or d spin, much of r²SCAN's and PBEsol's difference from HSE06 in a is this error in the core's treatment, so b and the atoms' spins compare the functionals more fairly. The field gradients weren't tested in that way. Quadrupole couplings of B, Zn, Ga, Ge and In may be somewhat off. Searching 61 defects again, with three times the random moves, found a lower state at 7 of their 183 stable charges (4%).", "definitions": "Couplings are for H = S·A·I, with the state's whole spin S, and include the sign of the isotope's magnetic moment. The isotropic part a is the contact term. The axial part b is half of the dipolar principal value of largest size, so an axial tensor has a + 2b along its axis and a − b across it. At g = 2, 28.0 MHz splits a line by 1 mT. Vzz is the electric field gradient's principal value of largest size, and η is |Vxx − Vyy|/|Vzz|. In the methods other than HSE06, b and Vzz are from the principal values whose axes lie nearest to HSE06's. An atom's spin is the net spin, in electrons, of all the space that is nearer to it than to any other atom, so a vacancy's is shared among its neighbours. The parts by angular momentum are those within its PAW sphere, which misses much of a diffuse orbital and can take in some of a neighbour's. Places are in Å from the defect's middle. They and the axes are in the Cartesian frame of the primitive cell below. A small v is a vacancy.", "notes": ["The quadrupole coupling of Al may be somewhat too small, through its PAW file."], "structure_in_HSE06": {"in_words": "One Al lies 0.38 Å from a 6-fold site of Sn, with 5 O at 1.79 to 2.03 Å. A 3-fold site of O is empty, 2.40 Å from the Al.", "atoms_as_element_x_y_z_spin": ["Al -0.59 0.59 -0.86 -0.01", "O -1.30 1.29 -2.34 0.00", "O -1.17 1.16 0.78 0.00", "O 1.00 1.65 -0.75 0.05", "O -1.62 -1.02 -0.75 0.05", "O 0.52 -0.52 -2.16 0.87", "Sn -0.50 0.49 2.57 0.00", "Sn 2.23 -2.24 0.86 0.00", "O 2.88 -1.09 2.40 0.00", "O -1.70 -1.12 2.43 0.00", "O 1.09 -2.92 2.40 0.00", "O 2.91 -1.11 -0.70 0.00", "O 1.09 1.72 2.44 0.00", "O 1.12 -2.94 -0.70 0.00"]}, "spin_on_all_atoms_by_element": {"HSE06": {"Al": -0.01, "O": 1.02, "Sn": -0.01}, "DD-PBE0": {"Al": -0.01, "O": 1.02, "Sn": -0.01}, "r²SCAN": {"Al": -0.01, "O": 1.03, "Sn": -0.02}, "PBEsol": {"Al": -0.01, "O": 1.03, "Sn": -0.02}}, "isotopes": {"²⁷Al": {"I": "5/2", "γ/2π_MHz/T": 11.103, "Q_barn": 0.1466, "natural_abundance_percent": 100.0, "tests_on_radicals": {"with s-like spin": {"all_electron_a_in_HSE06_MHz": 640, "VASP's_error_percent": {"HSE06": -1, "r²SCAN": -5, "PBEsol": 0}}, "with pure p spin": {"all_electron_a_in_HSE06_MHz": -118, "VASP's_error_percent": {"HSE06": 4, "r²SCAN": 11, "PBEsol": -4}}, "VASP's_error_in_b_in_HSE06_percent": 0}}, "¹⁷O": {"I": "5/2", "γ/2π_MHz/T": -5.774, "Q_barn": -0.0256, "natural_abundance_percent": 0.038, "tests_on_radicals": {"with s-like spin": {"all_electron_a_in_HSE06_MHz": -275, "VASP's_error_percent": {"HSE06": 3, "r²SCAN": 15, "PBEsol": 6}}, "with pure p spin": {"all_electron_a_in_HSE06_MHz": -58.8, "VASP's_error_percent": {"HSE06": 5, "r²SCAN": 69, "PBEsol": 19}}, "VASP's_error_in_b_in_HSE06_percent": 2}}, "¹¹⁹Sn": {"I": "1/2", "γ/2π_MHz/T": -15.966, "natural_abundance_percent": 8.59, "tests_on_radicals": {"with s-like spin": {"all_electron_a_in_HSE06_MHz": -4108, "VASP's_error_percent": {"HSE06": -2, "r²SCAN": -3, "PBEsol": 4}}, "with pure p spin": {"all_electron_a_in_HSE06_MHz": -1134, "VASP's_error_percent": {"HSE06": -9, "r²SCAN": -22, "PBEsol": 8}}, "VASP's_error_in_b_in_HSE06_percent": 0}}}, "about_the_shells": "No symmetry was imposed on the runs. The approximate point group has those of the crystal's operations that keep the nearby atoms within 0.07 Å (0.2 Å in a flexible network, if its bonds match), and the main spins and their couplings within 15%, in HSE06 or on a mesh if one was run. Spins and tensors are averaged over it, since the supercell and its k-point often have less symmetry than the defect. Where they split like nuclei by more than that, the group found is too low. A shell is the nuclei of one element that lie about as far from the defect's middle and whose principal values match within about 5% of the largest, by symmetry or by chance. Its values are their mean, and its place, neighbours and axis are those of one of them. Only the defect's own atoms, those with the most spin and the most strongly coupled are given, and none that lies nearly as close to the defect's image in the next cell. The values are for one frozen structure, whose spin can be gathered on fewer atoms than ESR finds. A real centre that hops or tunnels between like distortions shows their average, and one on another of the host's sites may differ.", "approximate_point_group": "Cs", "shells": [{"nucleus": "²⁷Al", "count": 1, "role": "the defect's own", "place_Å": "-0.59 0.59 -0.86", "from_the_nearest_atom_with_the_most_spin_Å": 2.03, "neighbours": "5 O at 1.79 to 2.03 Å", "spin_on_each_atom": {"HSE06": -0.01, "DD-PBE0": -0.01, "r²SCAN": -0.01, "PBEsol": -0.007}, "spin_in_its_sphere_in_HSE06": {"s": -0.002, "p": -0.004, "d": -0.002}, "isotropic_a_MHz": {"HSE06": -16.3, "DD-PBE0": -16.1, "r²SCAN": -16.6, "PBEsol": -15.0}, "axial_b_MHz": {"HSE06": 0.99, "DD-PBE0": 0.99, "r²SCAN": 0.76, "PBEsol": 0.51}, "principal_values_in_HSE06_MHz": [-17.6, -16.9, -14.3], "axis_of_b_in_HSE06": "-0.43 0.43 0.80", "quadrupole_coupling_eQVzz/h_MHz": {"HSE06": 9.66, "DD-PBE0": 9.65, "r²SCAN": 8.76, "PBEsol": 8.32}, "η_in_HSE06": 0.55}, {"nucleus": "¹⁷O", "count": 1, "role": "the one with the most spin in HSE06", "place_Å": "0.52 -0.52 -2.16", "neighbours": "1 Al at 2.03 Å and 2 Sn at 2.24 to 2.26 Å", "spin_on_each_atom": {"HSE06": 0.871, "DD-PBE0": 0.868, "r²SCAN": 0.732, "PBEsol": 0.503}, "spin_in_its_sphere_in_HSE06": {"s": 0.013, "p": 0.7}, "isotropic_a_MHz": {"HSE06": -54.2, "DD-PBE0": -53.5, "r²SCAN": -90.3, "PBEsol": -20.5}, "core's_part_of_a_in_HSE06_MHz": 112, "axial_b_MHz": {"HSE06": -129, "DD-PBE0": -128, "r²SCAN": -110, "PBEsol": -72.6}, "principal_values_in_HSE06_MHz": [-311, 75.2, 73.6], "axis_of_b_in_HSE06": "0.71 0.71 0.00", "quadrupole_coupling_eQVzz/h_MHz": {"HSE06": -12.7, "DD-PBE0": -12.6, "r²SCAN": -9.64, "PBEsol": -3.95}, "η_in_HSE06": 0.13}, {"nucleus": "¹¹⁹Sn", "count": 1, "place_Å": "-0.42 0.41 -3.96", "from_the_nearest_atom_with_the_most_spin_Å": 2.24, "neighbours": "6 O at 2.02 to 2.24 Å", "spin_on_each_atom": {"HSE06": -0.006, "DD-PBE0": -0.006, "r²SCAN": -0.007, "PBEsol": -0.006}, "spin_in_its_sphere_in_HSE06": {"s": -0.003, "p": -0.005, "d": -0.003, "f": 0.001}, "isotropic_a_MHz": {"HSE06": 98.5, "DD-PBE0": 98.8, "r²SCAN": 109, "PBEsol": 137}, "axial_b_MHz": {"HSE06": 5.91, "DD-PBE0": 5.82, "r²SCAN": 5.74, "PBEsol": 4.34}, "principal_values_in_HSE06_MHz": [110, 94.8, 90.3], "axis_of_b_in_HSE06": "0.52 -0.52 0.67"}, {"nucleus": "¹¹⁹Sn", "count": 1, "place_Å": "2.11 -2.13 -2.32", "from_the_nearest_atom_with_the_most_spin_Å": 2.26, "neighbours": "6 O at 2.02 to 2.26 Å", "spin_on_each_atom": {"HSE06": -0.005, "DD-PBE0": -0.005, "r²SCAN": -0.006, "PBEsol": -0.005}, "spin_in_its_sphere_in_HSE06": {"s": -0.002, "p": -0.005, "d": -0.002}, "isotropic_a_MHz": {"HSE06": 74.8, "DD-PBE0": 75.1, "r²SCAN": 78.9, "PBEsol": 104}, "axial_b_MHz": {"HSE06": 4.37, "DD-PBE0": 4.3, "r²SCAN": 4.37, "PBEsol": 3.28}, "principal_values_in_HSE06_MHz": [83.5, 71.4, 69.5], "axis_of_b_in_HSE06": "0.71 -0.71 -0.06"}, {"nucleus": "¹¹⁹Sn", "count": 2, "place_Å": "1.98 2.67 0.83", "from_the_nearest_atom_with_the_most_spin_Å": 4.61, "neighbours": "6 O at 2.04 to 2.13 Å", "spin_on_each_atom": {"HSE06": 0.0, "DD-PBE0": 0.0, "r²SCAN": 0.0, "PBEsol": 0.0}, "spin_in_its_sphere_in_HSE06": {"s": -0.001, "d": 0.001}, "isotropic_a_MHz": {"HSE06": 29.6, "DD-PBE0": 28.8, "r²SCAN": 47.8, "PBEsol": 31.8}, "axial_b_MHz": {"HSE06": -2.13, "DD-PBE0": -2.18, "r²SCAN": -1.8, "PBEsol": -1.3}, "principal_values_in_HSE06_MHz": [31.8, 31.6, 25.3], "axis_of_b_in_HSE06": "0.52 0.51 0.68"}, {"nucleus": "¹⁷O", "count": 2, "place_Å": "1.00 1.65 -0.75", "from_the_nearest_atom_with_the_most_spin_Å": 2.63, "neighbours": "1 Al at 1.91 Å and 2 Sn at 2.12 to 2.13 Å", "spin_on_each_atom": {"HSE06": 0.052, "DD-PBE0": 0.052, "r²SCAN": 0.083, "PBEsol": 0.091}, "spin_in_its_sphere_in_HSE06": {"s": 0.002, "p": 0.046}, "isotropic_a_MHz": {"HSE06": -9.46, "DD-PBE0": -9.31, "r²SCAN": -13.2, "PBEsol": -5.49}, "core's_part_of_a_in_HSE06_MHz": 7.68, "axial_b_MHz": {"HSE06": -9.29, "DD-PBE0": -9.39, "r²SCAN": -13.9, "PBEsol": -14.0}, "principal_values_in_HSE06_MHz": [-28.0, -0.27, -0.07], "axis_of_b_in_HSE06": "-0.19 0.85 0.50", "quadrupole_coupling_eQVzz/h_MHz": {"HSE06": 5.71, "DD-PBE0": 5.68, "r²SCAN": 4.94, "PBEsol": 4.69}, "η_in_HSE06": 0.1}, {"nucleus": "¹¹⁹Sn", "count": 1, "place_Å": "-2.75 2.76 -2.35", "from_the_nearest_atom_with_the_most_spin_Å": 4.63, "neighbours": "6 O at 2.04 to 2.08 Å", "spin_on_each_atom": {"HSE06": 0.0, "DD-PBE0": 0.0, "r²SCAN": -0.001, "PBEsol": -0.001}, "isotropic_a_MHz": {"HSE06": 13.2, "DD-PBE0": 12.7, "r²SCAN": 18.2, "PBEsol": 24.5}, "axial_b_MHz": {"HSE06": 0.32, "DD-PBE0": 0.32, "r²SCAN": 0.39, "PBEsol": 0.35}, "principal_values_in_HSE06_MHz": [13.8, 12.9, 12.9], "axis_of_b_in_HSE06": "0.71 -0.71 0.03"}, {"nucleus": "¹¹⁹Sn", "count": 2, "place_Å": "-2.68 -2.09 -5.53", "from_the_nearest_atom_with_the_most_spin_Å": 4.91, "neighbours": "6 O at 2.04 to 2.10 Å", "spin_on_each_atom": {"HSE06": 0.0, "DD-PBE0": 0.0, "r²SCAN": 0.0, "PBEsol": -0.001}, "isotropic_a_MHz": {"HSE06": 11.2, "DD-PBE0": 10.9, "r²SCAN": 16.9, "PBEsol": 18.4}, "axial_b_MHz": {"HSE06": -0.47, "DD-PBE0": -0.47, "r²SCAN": -0.3, "PBEsol": -0.12}, "principal_values_in_HSE06_MHz": [11.7, 11.6, 10.2], "axis_of_b_in_HSE06": "0.61 0.41 0.68"}], "agreement_between_methods": {"about": "Each is against HSE06. The overlap is 1 − Σ|s − s′|/Σ(|s| + |s′|) over all atoms, and is 1 where their spins are the same. The counts and the mean are over the shells above that have a principal value of 5 MHz or more in HSE06, and the mean is of the changes' sizes, in the principal value whose axis lies nearest to that of HSE06's largest. DD-PBE0 has nearly HSE06's share of exact exchange in this host, so their agreement is little test.", "DD-PBE0": {"overlap_of_the_atoms'_spins": 1.0, "shells_with_the_same_sign_of_a": "8 of 8", "same_strongest_shell": true, "mean_change_in_the_largest_principal_value_percent": 1}, "r²SCAN": {"overlap_of_the_atoms'_spins": 0.86, "shells_with_the_same_sign_of_a": "8 of 8", "same_strongest_shell": true, "mean_change_in_the_largest_principal_value_percent": 26}, "PBEsol": {"overlap_of_the_atoms'_spins": 0.64, "shells_with_the_same_sign_of_a": "8 of 8", "same_strongest_shell": true, "mean_change_in_the_largest_principal_value_percent": 36}}, "host_crystal": {"space_group": "P4_2/mnm", "primitive_cell_Å": ["0.0000 0.0000 3.2007", "4.7596 0.0000 0.0000", "0.0000 4.7596 0.0000"], "supercell_matrix": [[-2, 2, -1], [2, -1, -2], [-2, -2, 1]], "nearest_image_Å": 12.4}, "run_times": ["a rough start in PBEsol or PBEsol+U, an HSE06 relaxation, and the couplings in HSE06 and then in the three other methods, in VASP (119 atoms): 3,197 s on 16 vCPUs (Intel Xeon)."]}